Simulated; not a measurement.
{"formula": "Sb2Te2Se", "space_group": "R-3m", "property": "point defect", "of": {"defect": "Se vacancy"}, "method": {"name": "HSE06 supercell at one k-point, with the atoms held where r²SCAN+rVV10 left them after a search in PBEsol, and corrected for its size", "program": "VASP 6.6.1, with our DFT code for the band gap and the permittivities, and pydefect 0.10.1 for the correction", "known_error": "Seven anion vacancies' levels were 0.5 eV from measured ones on average."}, "notes": ["Charges from +2 to 0 were calculated, in a supercell of 50 atoms whose images lie 11.1 Å apart. There, at one mean-value k-point, away from Γ, VASP relaxed seven defect structures with PBEsol, and then, with r²SCAN+rVV10, the best at each charge that the defect held. A relaxation stops, often at its first step in the second functional, once it is predicted to gain under 4 meV more in the first or 8 meV in the second, and that gain is counted. One that runs out of steps may have up to 50 meV left. The size correction (after Kumagai and Oba) uses a static permittivity of 20 to 151 by axis, from our DFT code's perturbation theory with r²SCAN. That functional gives this crystal a direct gap of only 0.21 eV, so the permittivity is a rough one, from a coarse k-mesh that avoids the points of high symmetry.", "A shallow level's depth isn't the hybrid's own, since the model takes its mass and permittivity from the study in r²SCAN.", "The remaining notes are on the crystal's structure and ground state.", "The ground state's two gaps alone don't show whether spin–orbit coupling has inverted the bands.", "Without spin–orbit coupling, a narrow gap in r²SCAN+rVV10 of a compound of Sb, Te, Hg or Tl can be too wide as well as too narrow.", "With spin–orbit coupling a gap in r²SCAN+rVV10 is usually too narrow, unless the bands are inverted, so it needn't be nearer the real one than the gap without."], "caution": "Some of these results are doubtful; see the notes after them.", "values": {"host_band_gap_eV": 0.35, "stable_charges": null, "transition_levels": [{"charges": "+2/+1", "above_valence_band_eV": 0.35, "below_conduction_band_eV": 0.0, "kind": "shallow donor"}, {"charges": "+1/0", "above_valence_band_eV": 0.35, "below_conduction_band_eV": 0.0, "kind": "shallow donor"}]}, "structure": {"cell": {"a": 4.199, "c": 30.499}, "sites": [["Sb", "6c", 0, 0, 0.3919], ["Te", "6c", 0, 0, 0.218], ["Se", "3a", 0, 0, 0]], "relaxed_in": "r²SCAN+rVV10", "starting_structure": "a measured one from the Crystallography Open Database"}, "ground_state": {"method": "r²SCAN+rVV10", "program": "our DFT code", "energy_above_hull_meV_per_atom": 0, "magnetic_order": "none"}, "notes_on_the_results": {"notes": ["VASP then ran HSE06 on two of the defect's structures and on the perfect cell, with the atoms held. Those are the states that were stable in r²SCAN or might become so, and the hybrid hasn't tested any other charge. The valence-band top is the perfect cell's highest level, moved by r²SCAN's step from its k-point to the true top, and the gap of 0.3 eV is HSE06's by our DFT code. These values leave out spin–orbit coupling, which narrows the ground state's gap by 0.11 eV.", "The study in r²SCAN has these doubts. A separate search, for the crystal's doping limits, found this defect lower, with a formation energy at the valence-band top of 1.98 eV at a charge of −2. So which charges are stable isn't settled, nor is any level or energy that this undercuts. The hybrid ran only on its structures, so a level beside a charge of −2 isn't settled here either.", "As the Fermi level rises through the gap, the defect's charge seems to go from +2 to +1, then 0. (+2/+1) is shallow: no deeper state of its electron was found, and a hydrogen-like model with a calculated band mass of 0.14 free-electron masses binds it by under 0.01 eV. (+1/0) is shallow: no deeper state of its electron was found, and a hydrogen-like model with a calculated band mass of 0.14 free-electron masses binds it by under 0.01 eV. No negative state was found to be stable in the gap.", "Counting from the valence-band top, the study from r²SCAN+rVV10's energies, in the same gap, has (+2/0) at 0.30 eV.", "At a charge of +2, its 6 nearest Sb (at first 3.01 Å away) move by under 0.05 Å on average.", "No run was made at a negative charge, since the search stops where PBEsol shows no level of the defect's own for more electrons, so such a state isn't ruled out.", "The remaining notes are on the crystal's structure and ground state.", "Learned potentials relaxed some other structures of this formula and put them higher, and DFT didn't calculate them, so one may still be lower."]}, "run_times": {"this_property": ["Our DFT code, r²SCAN single point, 2 runs (5 atoms): 6 s (100 k-points) and 8 s (338 k-points) on 4 vCPUs (AMD EPYC).", "Our DFT code, r²SCAN single point with band energies, 4 runs (5 atoms): from 3 s (121 k-points, bands at 4 k-points) to 10 s (169 k-points, bands at 88 k-points) on 4 vCPUs (AMD EPYC), summing to 22 s.", "Our DFT code, HSE06 single point with band energies, 4 runs (5 atoms, 100 k-points): from 37 s (bands at 3 k-points) to 56 s (bands at 4 k-points) on 16 vCPUs (AMD EPYC), summing to 3.1 min.", "Our DFT code, r²SCAN DFPT permittivity and Born charges with their ground state (5 atoms, 64 k-points): 3.5 min on 4 vCPUs (AMD EPYC).", "Our DFT code, r²SCAN DFPT Γ-point phonons with their ground state (5 atoms, 64 k-points): 4.2 min on 4 vCPUs (AMD EPYC).", "pydefect, finite-size charge corrections, 6 runs: 2 to 3 s each on 4 vCPUs, summing to 15 s.", "Its runs, timed or not, include those on the perfect crystal, and the semilocal search for the defect's structures."]}}